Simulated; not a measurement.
{"formula": "Na2Mn2(C2O4)3·2H2O", "space_group": "P2_1/c", "property": "magnetic ground state among collinear orders", "method": {"name": "r²SCAN+U+rVV10 (U = 1.7 eV on Mn)", "program": "dft", "known_error": "On oxides and halides with a U in our tests, it told rightly whether a magnet has a net moment or is an antiferromagnet in 158 of 184, missed measured ordered moments by 0.3 μB on average, and gave an order to 10 of 11 that really have none. Its competing phases and elements may have used any of our builds. Put on one zero, their energies agreed within 0.13 meV per atom in nine of ten, but about one magnetic run in fifty ended in another state."}, "notes": ["The moments are spins alone, and a site's is that within a sphere whose radius is about 0.4 of its atom's shortest bond.", "In our tests on oxides of divalent Mn or Ni, the gap in r²SCAN with a U was mostly too narrow, by up to 1.8 eV."], "caution": "Some of these results are doubtful; see the notes after them.", "values": {"magnetic_order": "antiferromagnetic", "kind_of_order_is_decided_in_this_method": true, "net_moment_μB_per_formula_unit": 0.0, "site_moments_μB": {"Mn": [4.24, -4.24]}, "list_of_orders": [{"order": "the ground state's order (spins opposed in none of the Mn–Mn pairs at 5.03 Å, all at 5.33 Å, all at 5.60 Å and none at 5.80 Å)", "energy_meV_per_magnetic_atom": -3.7}, {"order": "spins opposed in none of the Mn–Mn pairs at 5.03 Å, all at 5.33 Å, all at 5.60 Å and all at 5.80 Å", "energy_meV_per_magnetic_atom": -3.7}, {"order": "spins opposed in all of the Mn–Mn pairs at 5.03 Å, none at 5.33 Å, all at 5.60 Å and half at 5.80 Å", "energy_meV_per_magnetic_atom": -3.6}, {"order": "spins opposed in none of the Mn–Mn pairs at 5.03 Å, none at 5.33 Å, all at 5.60 Å and half at 5.80 Å", "energy_meV_per_magnetic_atom": -3.0}, {"order": "parallel spins", "energy_meV_per_magnetic_atom": 0}]}, "structure": {"cell": {"a": 5.931, "b": 15.628, "c": 7.014, "beta": 99.76}, "sites": [["Na", "4e", 0.0337, 0.1809, 0.1995], ["Mn", "4e", 0.2317, 0.102, 0.7981], ["H", "4e", 0.3306, 0.0222, 0.1505], ["H", "4e", 0.4602, 0.1133, 0.1616], ["C", "4e", 0.006, 0.5378, 0.0718], ["C", "4e", 0.29, 0.6577, 0.7009], ["C", "4e", 0.4413, 0.7389, 0.7432], ["O", "4e", 0.0782, 0.6694, 0.6552], ["O", "4e", 0.0912, 0.1059, 0.491], ["O", "4e", 0.1104, 0.526, 0.241], ["O", "4e", 0.3186, 0.0818, 0.1066], ["O", "4e", 0.3505, 0.2301, 0.7699], ["O", "4e", 0.3489, 0.6941, 0.2874], ["O", "4e", 0.3939, 0.5872, 0.7158]], "relaxed_in": "r²SCAN+U+rVV10 (U = 1.7 eV on Mn)", "starting_structure": "a measured one from the Crystallography Open Database"}, "ground_state": {"method": "r²SCAN+U+rVV10", "program": "dft", "energy_above_hull_meV_per_atom": 83}, "notes_on_the_results": {"notes": ["By their coarse meshes of k-points, the list's energies can be several meV off.", "Spins are parallel out to 5.03 Å, and opposed in all of the Mn–Mn pairs at 5.33 Å and in all at 5.60 Å. The spins form (100) layers 2.7 to 3.1 Å apart, two up and two down.", "This is the lowest state found from 13 collinear starts. The list's distances and energies, per Mn, are from rougher runs with fewer k-points, on the structure relaxed from parallel spins. With the full k-points, and relaxed only where that promised a gain, this state lies 3.7 meV per Mn below parallel spins. Relaxing this order promised next to no gain, so its structure is the one to which the parallel start relaxed. The list leaves out further states, from −3.0 up."]}}